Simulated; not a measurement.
{"formula": "Na2Ni(SeO4)2·2H2O", "space_group": "P-1", "property": "Bader charges", "method": {"name": "r²SCAN+U (U = 2.4 eV on Ni), with Bader's analysis of the density", "program": "our DFT code", "known_error": "In our tests on over 100 crystals, our DFT code's and VASP's mean charges of an element differed by 0.01 e in the median, and by about 0.3 e at most, in perchlorates, where our DFT code's match a calculation with all the electrons."}, "notes": ["Sites are numbered by element in the order of the structure's list, and are given only where an element's atoms differ by 0.05 e or more.", "A Bader charge is not an oxidation state: in a salt it's usually smaller, and in an alloy it also counts how the atoms share the space.", "Our own script averages the atoms' charges, and gives any maximum of the density on a bond between two like atoms of a non-metal or metalloid to those atoms.", "The remaining notes are on the crystal's structure and ground state.", "In our tests on oxides of divalent Mn or Ni, the gap in r²SCAN with a U was mostly too narrow, by up to 1.8 eV.", "r²SCAN+U can choose the wrong magnetic order, or give one to a crystal that really has none."], "structure": {"cell": {"a": 5.49, "b": 5.918, "c": 7.148, "alpha": 108.65, "beta": 98.62, "gamma": 107.43}, "sites": [["Na", "2i", 0.3408, 0.7164, 0.2499], ["Ni", "1a", 0, 0, 0], ["H", "2i", 0.0835, 0.1523, 0.7053], ["H", "2i", 0.1385, 0.1245, 0.3886], ["Se", "2i", 0.3313, 0.669, 0.761], ["O", "2i", 0.0704, 0.9602, 0.2699], ["O", "2i", 0.0819, 0.6661, 0.8685], ["O", "2i", 0.2849, 0.367, 0.6285], ["O", "2i", 0.3504, 0.834, 0.617], ["O", "2i", 0.3956, 0.226, 0.0494]], "relaxed_in": "r²SCAN+U (U = 2.4 eV on Ni)", "starting_structure": "a measured one from the Crystallography Open Database"}, "values": {"mean_charges_e": {"Na": 0.9, "Ni": 1.42, "H": 0.64, "Se": 2.96, "O": -1.17}, "charges_of_unlike_sites_e": {"O1": -1.26, "O2": -1.16, "O3": -1.17, "O4": -1.12, "O5": -1.16}, "mean_basin_volumes_Å3": {"Na": 8.6, "Ni": 8.9, "H": 1.5, "Se": 8.2, "O": 15.3}}, "ground_state": {"method": "r²SCAN+U", "program": "our DFT code", "energy_above_hull_meV_per_atom": 0, "magnetic_order": "antiferromagnetic"}, "run_times": {"this_property": ["Our DFT code, r²SCAN+U single point with Bader charges (38 atoms, 120 k-points, spin-polarised): 1.9 min on 16 vCPUs (AMD EPYC)."]}}